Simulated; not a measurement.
{"formula": "CuSi2P3", "space_group": "Cc", "property": "point defect", "of": {"defect": "O on P's site", "site": ["P", "4a", 0.1176, 0.0832, 0.3729]}, "method": {"name": "r²SCAN supercell at one k-point, searched from several starting structures in PBEsol, corrected for its size, and set against HSE06's band edges", "program": "VASP 6.6.1, with our DFT code for the band edges and the permittivity, and pydefect 0.10.1 for the correction", "known_error": "Twenty donors' levels were 0.15 eV from measured ones on average, but the seven deeper than 0.1 eV were 0.4 off and the worst 1.4; formation energies were 0.5 eV off for Schottky and Frenkel pairs, nearly all in halides, and a like calculation of neutral oxygen vacancies was 0.8 eV off."}, "notes": ["Charges from +1 to −1 were calculated, in a supercell of 48 atoms whose images lie 9.8 Å apart. There, at one mean-value k-point, away from Γ, VASP relaxed 13 defect structures with PBEsol, and then, with r²SCAN, the best at each charge that the defect held. A relaxation stops, often at its first step in the second functional, once it is predicted to gain under 4 meV more in the first or 8 meV in the second, and that gain is counted. One that runs out of steps may have up to 50 meV left. The size correction (after Kumagai and Oba) uses a static permittivity of 12.4 to 13.1 by axis, from our DFT code's perturbation theory with r²SCAN. That functional gives this crystal a direct gap of only 0.52 eV, so the permittivity is a rough one, from a coarse k-mesh that avoids the points of high symmetry. Of three sites it is on the one that is lowest at a charge of +1, by 0.51 and 0.70 eV in PBEsol. Its other charges were started only there, and on another site its levels may differ.", "O₂ is taken as no richer than at 1000 K and 1 bar, and all else is at 0 K.", "Only the nearest neighbours are listed, so longer bonds may be left out."], "structure": {"cell": {"a": 6.383, "b": 11.104, "c": 6.389, "beta": 109.06}, "sites": [["Cu", "4a", 0, 0.0859, 0], ["Si", "4a", 0.0054, 0.249, 0.497], ["Si", "4a", 0.4834, 0.0824, 0.4958], ["P", "4a", 0.1176, 0.0832, 0.3729], ["P", "4a", 0.1245, 0.2526, 0.8769], ["P", "4a", 0.1267, 0.4183, 0.374]], "relaxed_in": "r²SCAN", "starting_structure": "a calculated one from the Alexandria database"}, "values": {"host_band_gap_eV": 0.98, "stable_charges": [1, 0], "transition_levels": [{"charges": "+1/0", "above_valence_band_eV": 0.95, "below_conduction_band_eV": 0.03, "kind": "shallow donor"}], "formation_energy_with_fermi_level_at_valence_band_top_eV": {"+1": 1.54, "0": 2.48, "-1": 3.8}, "formation_energy_with_fermi_level_in_mid_gap_eV": 2.03, "growth_for_these_energies": {"favours_the_defect": "most", "chemical_potentials_from_elements_at_0_K_eV": {"O": -4.53, "P": -0.52}, "in_equilibrium_with": ["elemental Si", "solid Cu₄Si from our own calculations", "solid SiO₂ from the Materials Project"]}}, "ground_state": {"method": "r²SCAN", "program": "our DFT code", "energy_above_hull_meV_per_atom": 0, "magnetic_order": "none"}, "notes_on_the_results": {"notes": ["Aligned by the mean electrostatic potential, HSE06's valence-band top lies 0.39 eV below r²SCAN's, and its conduction-band bottom 0.06 eV above r²SCAN's, whose gap is 0.53 eV with the supercell's settings. Unless it is said below, a deep level stays put while those edges move, so its depth changes by that edge's shift.", "The level (+1/0) is shallow: no deeper state of its electron was found by a search that began in PBEsol, and a hydrogen-like model with a calculated band mass of 0.38 free-electron masses binds it by roughly 0.032 eV. No negative state was found to be stable in the gap (though the crossing (+1/−1) lies only 0.15 eV inside the conduction band).", "At a charge of +1, it has 2 Si at 1.69 Å, where P had 2 Si at 2.21 Å and 2 Cu at 2.26 Å (of which 2 Cu are now 3.00 to 3.14 Å away), and lies 0.8 Å off the site.", "At a charge of −1 it or the atoms near it can rearrange, but the best such structure that was found misses being stable by 0.33 eV where it comes nearest: it has 2 Si at 1.63 to 1.74 Å, where P had 2 Si at 2.21 Å and 2 Cu at 2.26 Å (of which 2 Cu are now 2.75 to 2.81 Å away), and lies 0.9 Å off the site, and one Si atom has moved 0.8 Å towards the defect's site.", "The remaining notes are on the crystal's structure and ground state.", "At its size, the gap in r²SCAN is typically 20 to 40% too narrow, by our tests, and can be under half the real one."]}, "run_times": {"this_property": ["Our DFT code, r²SCAN single point (12 atoms, 36 k-points): 8 s on 4 vCPUs (AMD EPYC).", "Our DFT code, HSE06 single point with band energies (12 atoms, 80 k-points, bands at 4 k-points): 1.9 min on 16 vCPUs (AMD EPYC).", "Our DFT code, r²SCAN single point with band energies (12 atoms, 100 k-points, bands at 4 k-points): 13 s on 4 vCPUs (AMD EPYC).", "Our DFT code, r²SCAN DFPT permittivity and Born charges with their ground state (12 atoms, 36 k-points): 66 s on 16 vCPUs (AMD EPYC).", "Our DFT code, r²SCAN DFPT Γ-point phonons with their ground state (12 atoms, 36 k-points): 7.7 min on 16 vCPUs (AMD EPYC).", "pydefect, finite-size charge corrections, 12 runs: 2 to 3 s each on 4 vCPUs (AMD EPYC), summing to 25 s.", "Its runs, timed or not, include those on the perfect crystal, and any on an element, but not those behind its hull of competing phases."]}}